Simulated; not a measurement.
{"formula": "CuInO2", "space_group": "P6_3/mmc", "property": "point defect", "of": {"defect": "O vacancy"}, "method": {"name": "r²SCAN supercell at one k-point, searched from several starting structures in PBEsol, corrected for its size, and set against HSE06's band edges", "program": "VASP 6.6.1, with our DFT code for the band edges and the permittivity, and pydefect 0.10.1 for the correction", "known_error": "Seven anion vacancies' levels were 0.6 eV from measured ones on average; formation energies were 0.5 eV off for Schottky and Frenkel pairs, nearly all in halides, and a like calculation of neutral oxygen vacancies was 0.8 eV off."}, "notes": ["Charges from +2 to 0 were calculated, in a supercell of 72 atoms whose images lie 9.9 Å apart. There, at one mean-value k-point, away from Γ, VASP relaxed six defect structures with PBEsol, and then, with r²SCAN, the best at each charge that the defect held. A relaxation stops, often at its first step in the second functional, once it is predicted to gain under 4 meV more in the first or 8 meV in the second, and that gain is counted. One that runs out of steps may have up to 50 meV left. The size correction (after Kumagai and Oba) uses a static permittivity of 6.7 to 9.0 by axis.", "O₂ is taken as no richer than at 1000 K and 1 bar, and all else is at 0 K.", "The remaining notes are on the crystal's structure and ground state.", "r²SCAN binds monovalent Cu in oxides too weakly against divalent Cu and the metal, by about 0.1 eV for each Cu atom in our test against measurement. So it makes Cu₂O unstable against CuO and Cu, though the real one is stable.", "r²SCAN puts Cu's and Ag's filled d levels too high, so such a compound's gap is typically 0.8 to 1.5 eV too narrow, and can close."], "caution": "Some of these results are doubtful; see the notes after them.", "values": {"host_band_gap_eV": 1.68, "stable_charges": [0], "further_charges_may_be_stable": true, "transition_levels": [], "formation_energy_with_fermi_level_at_valence_band_top_eV": {"0": 2.51}, "formation_energy_with_fermi_level_in_mid_gap_eV": 2.51, "growth_for_these_energies": {"favours_the_defect": "most", "chemical_potentials_from_elements_at_0_K_eV": {"O": -1.54}, "in_equilibrium_with": ["the phases into which the crystal would decompose, in its place", "elemental Cu", "solid CuO from the Materials Project"]}}, "structure": {"cell": {"a": 3.307, "c": 11.545}, "sites": [["Cu", "2c", "1/3", "2/3", 0.25], ["In", "2a", 0, 0, 0], ["O", "4f", "1/3", "2/3", 0.0916]], "relaxed_in": "r²SCAN", "starting_structure": "a calculated one from the Open Quantum Materials Database"}, "ground_state": {"method": "r²SCAN", "program": "our DFT code", "energy_above_hull_meV_per_atom": 21, "magnetic_order": "none"}, "notes_on_the_results": {"notes": ["Aligned by the mean electrostatic potential, HSE06's valence-band top lies 0.79 eV below r²SCAN's, and its conduction-band bottom 0.20 eV above r²SCAN's, whose gap is 0.69 eV with the supercell's settings. Unless it is said below, a deep level stays put while those edges move, so its depth changes by that edge's shift.", "The defect is neutral at every Fermi level, with no level in the gap.", "At a charge of 0, its nearest Cu (at first 1.83 Å away) moves about 0.4 Å inwards, and its 3 nearest In (at first 2.18 Å away) move about 0.1 Å inwards.", "These energies put the crystal 21 meV per atom above its competing phases of other formulas, which is within the functional's error, so it is taken as level with them, which narrows the chemical potentials' range or fixes them.", "No run was made at a negative charge, since the search stops where PBEsol shows no level of the defect's own for more electrons, so such a state isn't ruled out."]}, "run_times": {"this_property": ["Our DFT code, r²SCAN single point (8 atoms, 98 k-points): 5 s on 4 vCPUs (AMD EPYC).", "Our DFT code, HSE06 single point with band energies (8 atoms, 192 k-points, bands at 2 k-points): 37 s on 16 vCPUs (AMD EPYC).", "Our DFT code, r²SCAN single point with band energies (8 atoms, 243 k-points, bands at 4 k-points): 5 s on 4 vCPUs (AMD EPYC).", "Our DFT code, r²SCAN DFPT Γ-point phonons, permittivity and Born charges with their ground state (8 atoms, 300 k-points, further k-points of its own for the field's response): 36 s on 16 vCPUs (AMD EPYC).", "pydefect, finite-size charge corrections, 3 runs: 2 s each on 4 vCPUs (AMD EPYC), summing to 6 s.", "Its runs, timed or not, include those on the perfect crystal, and any on an element, but not those behind its hull of competing phases."]}}